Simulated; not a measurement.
{"formula": "Tl2AuF8", "space_group": "C2/m", "property": "effective masses", "method": {"name": "r²SCAN without spin–orbit coupling or phonons, as the bare bands' conductivity masses, averaged over each edge's carriers at 300 K", "program": "The DFT code and BoltzTraP2 26.3.1", "known_error": "We have no test on magnets or on bands as narrow as its holes', whose masses depend strongly on the functional, and whose real carriers often hop as small polarons."}, "notes": ["A carrier's mass is the harmonic mean over directions.", "The distance to the next band is the least at one k-point, among the states within 0.1 eV of the edge.", "The moments are held in their order, which a real crystal may have lost at 300 K. Another order, even of nearly the same energy, can halve or double a heavy mass.", "Values are capped at 50 mₑ. A heavier mass is only rough, and the interpolation's noise can make it far too light.", "The remaining notes are on the crystal's structure and ground state.", "With spin–orbit coupling a gap in r²SCAN is usually too narrow, so it needn't be nearer the real one than the gap without.", "r²SCAN can choose the wrong magnetic order, or give one to a crystal that really has none."], "caution": "Some of these results are doubtful; see the notes after them.", "values": {"electron_mass_mₑ": 0.44, "electron_masses_by_direction_mₑ": {"at 25° from [10−1]": 0.39, "along b": 0.46, "at 7° from [101]": 0.47}, "electron_density_of_states_mass_mₑ": 0.43, "effective_density_of_conduction_states_at_300_K_per_cm3": 7.1e+18, "distance_to_the_next_conduction_band_of_its_spin_eV": 1.27, "hole_mass_mₑ": 27, "hole_masses_by_direction_mₑ": {"at 2° from a": 17, "along b": 22, "at 2° from the normal to the ab plane": "over 50"}, "hole_density_of_states_mass_mₑ": 16, "effective_density_of_valence_states_at_300_K_per_cm3": 1.7e+21, "distance_to_the_next_valence_band_of_its_spin_eV": 1.43}, "structure": {"cell": {"a": 7.222, "b": 10.857, "c": 4.073, "beta": 101.12}, "sites": [["Tl", "4g", 0, 0.3346, 0], ["Au", "2a", 0, 0, 0], ["F", "4h", 0, 0.267, 0.5], ["F", "4i", 0.3784, 0, 0.7185], ["F", "8j", 0.187, 0.1484, 0.0784]], "relaxed_in": "r²SCAN", "starting_structure": "a calculated one from the Alexandria database"}, "ground_state": {"method": "r²SCAN", "program": "dft", "energy_above_hull_meV_per_atom": 59, "magnetic_order": "antiferromagnetic"}, "notes_on_the_results": {"notes": ["Spin–orbit coupling, which is left out, takes much of r²SCAN's gap, so the real masses may be far from these, and even several times lighter.", "Holes: 17.1 mₑ at 2° from a, 22.4 along b and 150 at 2° from the normal to the ab plane, with a harmonic mean of 27.3. Their density-of-states mass, with all bands and valleys, is 16.5 mₑ. At the edge's own wavevector, the next band of its spin lies 1.54 eV lower. Among the states within 0.1 eV of the edge, that vertical distance falls to about 1.43 eV.", "The gap of these bands, 0.14 eV, is well under HSE06's, 1.29, so their edges may be other states than the real ones, or have other shapes.", "The magnetic cell is twice as large as the crystal's primitive cell. That folds the bands, so the next band can be the same one, brought from another wavevector.", "The remaining notes are on the crystal's structure and ground state.", "Without a U, the gap in r²SCAN of a compound with moments on an open d shell can be several times too narrow."]}, "run_times": {"this_property": ["r²SCAN single point with band energies, 6 runs (22 atoms, 300 k-points, spin-polarised): from 21 s (bands at 35 k-points) to 3.6 min (bands at 320 k-points) on 16 vCPUs, summing to 7.3 min.", "BoltzTraP2, band interpolation and Boltzmann transport (22 atoms, 4 bands, 369 irreducible k-points): 16 s on 4 vCPUs (Intel Xeon).", "Together these used 2.0 vCPU-hours."]}}